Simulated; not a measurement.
{"formula": "ScTaO4", "space_group": "P2/c", "property": "point defect", "of": {"defect": "F on O's site", "site": ["O", "4g", 0.2358, 0.1159, 0.5944]}, "method": {"name": "HSE06 supercell at one k-point, with the atoms relaxed from where r²SCAN left them after a search in PBEsol, and corrected for its size, with r²SCAN's changes of energy in a larger supercell of 240 atoms", "program": "VASP 6.6.1, with our DFT code for the band gap and the permittivities, and pydefect 0.10.1 for the correction", "known_error": "Twenty donors' levels were 0.13 eV from measured ones on average, but the eight deeper than 0.1 eV were 0.3 off and the worst 1.2; those tests had no larger supercell and no relaxation in the hybrid."}, "notes": ["Only the nearest neighbours are listed, so longer bonds may be left out. An element's sites are numbered in the order in which the structure lists them.", "The remaining notes are on the crystal's structure and ground state.", "In a wide-gap oxide of Ti, V, Nb, Ta, Mo or W, the gap in r²SCAN is typically 0 to 15% below the measured edge of absorption, by our tests."], "caution": "Some of these results are doubtful; see the notes after them.", "structure": {"cell": {"a": 4.806, "b": 5.69, "c": 5.111, "beta": 91.41}, "sites": [["Sc", "2e", 0, 0.177, 0.25], ["Ta", "2f", 0.5, 0.6777, 0.25], ["O", "4g", 0.2358, 0.1159, 0.5944], ["O", "4g", 0.2824, 0.3932, 0.0646]], "relaxed_in": "r²SCAN", "starting_structure": "a calculated one from the Materials Project"}, "values": {"host_band_gap_eV": 5.82, "stable_charges": [1, 0, -1], "transition_levels": [{"charges": "+1/0", "above_valence_band_eV": 4.96, "below_conduction_band_eV": 0.86}, {"charges": "0/-1", "above_valence_band_eV": 5.0, "below_conduction_band_eV": 0.82}], "capture_of_a_carrier": {"charge_before": 0, "captures": "hole", "zero_phonon_line_eV": 4.96, "relaxation_energy_eV": 1.06, "mean_phonon_energy_meV": 82, "huang_rhys_factor": 12.9, "classical_barrier_to_nonradiative_capture_eV": 3.59, "emission_peak_if_radiative_eV": 3.9, "emission_width_at_300_K_eV": 0.73}}, "ground_state": {"method": "r²SCAN", "program": "our DFT code", "energy_above_hull_meV_per_atom": 0, "magnetic_order": "none"}, "notes_on_the_results": {"notes": ["Charges from +1 to −1 were calculated, in a supercell of 96 atoms whose images lie 11.2 Å apart. There, at one mean-value k-point, away from Γ, VASP relaxed 30 defect structures with PBEsol, and then, with r²SCAN, the best at each charge that the defect held. A relaxation stops, often at its first step in the second functional, once it is predicted to gain under 4 meV more in the first or 8 meV in the second, and that gain is counted. One that runs out of steps may have up to 50 meV left. The size correction (after Kumagai and Oba) uses a static permittivity of 19 to 28 by axis. Each of two sites of O had its own search through the charges. The numbers here are for the site O1, on which the defect costs least in r²SCAN, to within 0.05 eV, at a charge of 0.", "VASP then relaxed the perfect cell and four of the defect's structures in HSE06, on the same lattice. The perfect cell's atoms moved by up to 0.01 Å, which gained 0.06 eV, and the defect's structures were given the same moves beforehand. The valence-band top is the perfect cell's highest level, moved by r²SCAN's step from its k-point to the true top. The gap of 5.82 eV is HSE06's by our DFT code on r²SCAN's structure, plus the 0.02 eV by which relaxing widened it at the cell's k-point. These values leave out spin–orbit coupling, which hardly changes the ground state's gap.", "With r²SCAN, VASP also relaxed the states that are stable or nearly so in a larger supercell, of 240 atoms whose images lie 15.4 Å apart, and corrected them likewise. That changed their energies by +0.01 eV at +1, −0.03 eV at 0 and +0.10 eV at −1. HSE06 wasn't run in that cell, and its energies at those charges are given the same changes.", "As the Fermi level rises through the gap, the defect's charge goes from +1 to 0, then −1. (+1/0) lies 4.96 eV above the valence-band top and 0.86 eV below the conduction-band bottom. (0/−1) lies 5.00 eV above the valence-band top and 0.82 eV below the conduction-band bottom.", "Counting from the valence-band top, the study from r²SCAN's energies, in HSE06's gap of 5.80 eV on r²SCAN's structure, has (+1/0) at 4.67 eV; (0/−1) unsettled at 5.27 eV. That study's energy at a charge of 0 isn't plain r²SCAN's, whose self-interaction tends to spread a carrier. The trapped electron's energy is taken from its orbital, as calculated in the same structure without that carrier.", "At a charge of +1, it has 1 Ta at 2.08 Å and 2 Sc at 2.20 to 2.32 Å, where O had 1 Ta at 1.89 Å and 2 Sc at 2.10 to 2.18 Å. At a charge of 0, with one unpaired electron and 82% of the atoms' spin on one Ta, it has 2 Sc at 2.13 to 2.26 Å and 1 Ta at 2.15 Å, where O had 1 Ta at 1.89 Å and 2 Sc at 2.10 to 2.18 Å. At a charge of −1, it has 2 Sc at 2.15 to 2.25 Å and 1 Ta at 2.23 Å, where O had 1 Ta at 1.89 Å and 2 Sc at 2.10 to 2.18 Å.", "The defect's own relaxation in HSE06 gained 0.00 eV at +1, 0.01 eV at 0 and 0.02 eV at −1. With self-interaction taken out, the study in r²SCAN traps an electron 1.13 eV from the conduction-band bottom, at a charge of 0. Methods can differ by half an eV or more on such a carrier, even on one structure.", "At a charge of 0 the defect can capture a hole from the valence-band top, which frees 4.96 eV. The atoms then move, by 1.6 amu^½ Å in mass-weighted distance, and give 1.06 eV to phonons, so the emission peaks at 3.90 eV. Of that relaxation, 0.32 eV is the correction for the cell's size, mostly for the ions' polarisation beyond it. The motion and its forces are only those within the cell. By the forces that set off that motion, the phonons' mean energy is 82 meV, and so the Huang–Rhys factor is 13. That makes the band 0.70 eV wide at half its height in the cold, and 0.73 eV at 300 K. The two states' parabolas cross 3.6 eV up, which is the classical barrier to capture without light. Any error in HSE06's gap passes into these energies. Stiff modes rule the phonons' mean energy, so the Huang–Rhys factor is a lower bound. In our one test, HSE06 put the emission of C in GaN 0.6 eV too low.", "The levels on the other site are only for information, and are from r²SCAN's energies in the first supercell, counted from HSE06's valence-band top. On O2 it costs as much in mid-gap, and has (+1/0) at 4.89 eV; (0/−1) unsettled at 5.30 eV; (−1/−3) at 5.44 eV.", "The charge 0 is stable by only 0.02 eV, which is within this method's error, so it may not be stable at all. In the study in r²SCAN, the last electron at a charge of −1 is bound hardly more deeply, if at all, than one that traps itself in the perfect crystal, which gains 0.41 eV with its self-interaction avoided. So it may belong or pass to the host, and that charge may not be stable. In such a compound of Ta, HSE06's gap may be too wide as well as too narrow, and the levels' depths err with it.", "The remaining notes are on the crystal's structure and ground state.", "Learned potentials relaxed some other structures of this formula and put them higher, and DFT didn't calculate them, so one may still be lower."]}, "run_times": {"this_property": ["Our DFT code, r²SCAN single point (12 atoms, 72 k-points): 14 s on 4 vCPUs (AMD EPYC 7R43).", "Our DFT code, HSE06 single point with band energies (12 atoms, 40 k-points, bands at 13 k-points): 68 s on 16 vCPUs (AMD EPYC).", "Our DFT code, r²SCAN single point with band energies (12 atoms, 144 k-points, bands at 4 k-points): 10 s on 4 vCPUs (AMD EPYC).", "Our DFT code, r²SCAN DFPT Γ-point phonons, permittivity and Born charges with their ground state (12 atoms, 72 k-points, further k-points of its own for the field's response): 18 s on 16 vCPUs (AMD EPYC).", "pydefect, finite-size charge corrections, 49 runs: 2 to 4 s each on 4 vCPUs, summing to 1.8 min.", "Its runs, timed or not, include those on the perfect crystal, and the semilocal search for the defect's structures."]}}